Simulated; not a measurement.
{"title": "HF turning OH into H₂O, with a second HF as the proton's relay, on hydroxylated wurtzite ZnO(10-10), with 3.0 terminal OH, 3.0 bridging OH and 3.0 H₂O per nm²", "sort": "an anion's removal by an acid", "process": "chemical etching, by neutral molecules or atoms in a vacuum, with no ions, light or solvent", "equation": "*Zn + *OH + HF(g) + HF(g) → *Zn–F + HF(g) + H₂O(g)", "notation": "A star marks an atom that is bound to the rest of the solid, a dot a dangling bond, and (g) one molecule or atom in the gas.", "surface": "hydroxylated wurtzite ZnO(10-10), with 3.0 terminal OH, 3.0 bridging OH and 3.0 H₂O per nm².", "molecules": ["HF, hydrogen fluoride"], "series": [{"series": "A molecule parts over two of the surface's atoms (the etchant: HF; the surface: hydroxylated wurtzite ZnO(10-10), with 3.0 terminal OH, 3.0 bridging OH and 3.0 H₂O per nm²; the atoms to which its halves are drawn: Zn and OH)", "what_changes": "the proton's relay", "here": "HF"}, {"series": "A molecule parts over two of the surface's atoms (the etchant: HF; the proton's relay: HF; the atoms to which its halves are drawn: a cation and OH)", "what_changes": "the surface and its site", "here": "hydroxylated wurtzite ZnO(10-10), with 3.0 terminal OH, 3.0 bridging OH and 3.0 H₂O per nm²; Zn and OH"}], "method": {"slab": "The slab was cut from the bulk crystal, with 4 bilayers, of which the lowest 2 are held. Water was partly split on it, at places that were sought with the learned potential PET-MAD and ranked in r²SCAN+rVV10. Its back has the same ending, which is held too. For this record DFT relaxed all but the 88 held atoms of the slab's 176 (Zn₆₄H₃₂O₈₀), in a periodic cell of 12.90 by 10.39 Å at 90° (1.34 nm²) that is 27.5 Å high. The cell's sides and the held atoms' places were set beforehand, with our DFT code, another plane-wave PAW code.", "dft": "Plane-wave PAW DFT in VASP 6.6.1, with a cutoff of 500 eV, the Γ point alone, Gaussian smearing of 0.01 eV and a dipole correction. Each gas is one molecule in a box, at the same cutoff. The PAW datasets are VASP's F_GW_new, H_GW, O_GW_new and Zn_GW, whose projectors are applied in real space on slabs. Structures were converged on r²SCAN+rVV10's own forces, to 0.03 eV/Å unless a doubt says otherwise, by our optimiser, in which a learned potential only chooses the next point. Each energy is then a single point from a fresh start, with its total moment held at a whole number. Where a closed shell on a slab had orbitals that polarise easily, or a narrow gap, a start with opposed moments was tried too, and a triplet if that won, if the gap was narrow or, in r²SCAN+rVV10, if one atom had filled and empty levels close together. A molecule with a small gap was tried at other total moments. Other methods began from r²SCAN+rVV10's moments, and on a slab kept an open shell's total. The lowest state is given, and that search can miss a lower one. The values in HSE06-D3(BJ), rev-vdW-DF2 and RPBE are such single points on r²SCAN+rVV10's structures, and not those methods' own minima or saddles. RPBE has no dispersion term, so can put a state that dispersion binds, as it does a large adsorbed molecule, far too high. Short launches in RPBE start each run, seed its spins, and print the charges of r²SCAN+rVV10's orbitals, which they then hold still. Their energies and forces, of which VASP can warn, aren't used. HSE06's exact exchange is on VASP's coarser grid (PRECFOCK = Fast), which by an estimate puts about 1% of such cases off by 0.02 to 0.05 eV, or over 10% of a small value.", "search": "Paths were searched with the potential PET-MAD (PET-MAD-S 1.6, learned from r²SCAN without spin), with D3(BJ) added. From 5 choices of reacting atoms it relaxed 179 poses with the bonds half made, tried to climb from 26 of them to saddles, and drove the bonds from 16 other starts, and found 17 paths, repeats included. The choices were of these sorts: over two bonded atoms; over two atoms that aren't bonded. 3 of the lowest paths were then tried in DFT. The record gives one that runs downhill from the gas if there is one, and otherwise the lowest, preferring those without side reactions. Each saddle has a negative curvature in DFT, and was followed down on both sides. A lower path, or another reaction altogether, may exist. Any barrier between the gas and the path's start wasn't searched for in DFT. Beside those counts, a second search from 40 new starts, with another learned potential, offered DFT one further path. The lowest product was also sought by a second search, from new starts.", "zero_point_terms": "They are harmonic, from the vibrations of 11 atoms at and around the reacting bonds, with all the others held. DFT's are from central differences of 0.03 Å, which soften the turning of an X–H, so that a free H₂'s or HF's reads up to about 200i cm⁻¹. "}, "known_errors": ["This sort of step hasn't been checked against measurements. Where 17 saddles from the same search were set against experiments, mostly for small molecules on silicon and metals, r²SCAN+rVV10's energy from the gas was off by 0.38 eV on average (70% of their mean size), and too low in 16. These checks, and any counts of repeated searches, are from calculations in our DFT code, another code. The quickest 26 of 28 steps that were searched afresh in both codes had the same sort of outcome, though in one a search found only a part of the path. Their r²SCAN+rVV10 barriers and other energies differed by a mean 0.018 eV (under 2%), and by at most 0.05 eV but for two reaction energies (0.13 and 0.28 eV), whose searches probably found different products. The other 2 weren't compared.", "In a random 44 steps with a whole barrier, a harder search from another seed moved that by a mean 0.04 eV (3%), and lowered no highest saddle by over 0.05 eV, but in two it found only a barrier 0.3 or 0.5 eV (5 or 48%) higher. Of eight with a partial or stray path, it lowered one by 1.05 eV (75% of those barriers' mean). Of 11 with no barrier, it gave a saddle in one. ", "Energies are electronic ones, extrapolated to no smearing, with no zero-point, thermal or entropy terms and no spin–orbit coupling. They hold for this slab and coverage, and the slab's size wasn't varied for this case."], "doubts": ["Some of these results are doubtful; see the notes after them."], "reacting_bonds": {"mechanism_searched": "The molecule's F goes to Zn. Its H goes to OH, which leaves as H₂O. The proton goes by way of a second HF, which takes it and gives up one of its own.", "site_and_mechanism": "over two bonded atoms", "bonds_to_form": ["Zn149–F177", "F179–H178", "O164–H180"], "bonds_to_break": ["F177–H178", "F179–H180"], "bonds_free_to_break_or_stay": ["O164–Zn149"]}, "outcome": "One saddle was found on the path. The step's largest rise is from the path's end to the products apart.", "values": [{"quantity": "barrier, for a later part of the step", "definition": "The energy of the saddle less that of the path's start.", "eV": {"r²SCAN+rVV10": 0.18, "HSE06-D3(BJ)": 0.09, "rev-vdW-DF2": 0.13, "RPBE": 0.02}, "agreement": "The slab's 3 methods with dispersion span 0.09 eV, or 50% of r²SCAN+rVV10's value.", "zero_point_term_to_add_eV": {"r²SCAN+rVV10": -0.01}}, {"quantity": "saddle's energy from the gas, for a later part of the step", "definition": "The energy of the saddle less that of the reactants apart. It's negative where the saddle lies below the gas's level.", "eV": {"r²SCAN+rVV10": -1.53, "HSE06-D3(BJ)": -1.34, "rev-vdW-DF2": -1.28, "RPBE": -0.69}, "agreement": "The slab's 3 methods with dispersion agree on the sign, and span 0.25 eV, or 16% of r²SCAN+rVV10's value. RPBE, without dispersion, has the same sign as r²SCAN+rVV10.", "zero_point_term_to_add_eV": {"r²SCAN+rVV10": 0.18}}, {"quantity": "reverse barrier, for a part of the step", "definition": "The energy of the saddle less that of the path's end.", "eV": {"r²SCAN+rVV10": 0.18, "HSE06-D3(BJ)": 0.27, "rev-vdW-DF2": 0.25, "RPBE": 0.36}, "agreement": "The slab's 3 methods with dispersion span 0.09 eV, or 50% of r²SCAN+rVV10's value.", "zero_point_term_to_add_eV": {"r²SCAN+rVV10": -0.01}}, {"quantity": "largest rise", "definition": "Each method's own largest rise from one state to a later one, between the reactants and the products, among the states that it calculated. In r²SCAN+rVV10 it's from the path's end to the products apart.", "eV": {"r²SCAN+rVV10": 1.38, "HSE06-D3(BJ)": 1.3, "rev-vdW-DF2": 1.24, "RPBE": 0.66}, "agreement": "The slab's 3 methods with dispersion span 0.14 eV, or 10% of r²SCAN+rVV10's value.", "zero_point_term_to_add_eV": {"r²SCAN+rVV10": -0.19}}, {"quantity": "adsorption energy", "definition": "The energy of the adsorbed complex less that of the reactants apart. It's negative where the gas binds, before it reacts. Only places near the reacting sites were searched.", "eV": {"r²SCAN+rVV10": -1.19, "HSE06-D3(BJ)": -1.0, "rev-vdW-DF2": -1.0, "RPBE": -0.39}, "agreement": "The slab's 3 methods with dispersion agree on the sign, and span 0.19 eV, or 16% of r²SCAN+rVV10's value. RPBE, without dispersion, has the same sign as r²SCAN+rVV10.", "zero_point_term_to_add_eV": {"r²SCAN+rVV10": 0.17}}, {"quantity": "reaction energy", "definition": "The energy of the products apart less that of the reactants apart. It's negative where the step releases energy. The surface after was relaxed from this path's end, and may not be in its lowest form.", "eV": {"r²SCAN+rVV10": -0.34, "HSE06-D3(BJ)": -0.31, "rev-vdW-DF2": -0.29, "RPBE": -0.39}, "agreement": "The slab's 3 methods with dispersion agree on the sign, and span 0.05 eV, or 15% of r²SCAN+rVV10's value. RPBE, without dispersion, has the same sign as r²SCAN+rVV10.", "zero_point_term_to_add_eV": {"r²SCAN+rVV10": 0.01}}, {"quantity": "reaction energy before anything leaves", "definition": "The energy of the path's end less that of the reactants apart.", "eV": {"r²SCAN+rVV10": -1.71, "HSE06-D3(BJ)": -1.61, "rev-vdW-DF2": -1.53, "RPBE": -1.05}, "agreement": "The slab's 3 methods with dispersion agree on the sign, and span 0.18 eV, or 11% of r²SCAN+rVV10's value. RPBE, without dispersion, has the same sign as r²SCAN+rVV10.", "zero_point_term_to_add_eV": {"r²SCAN+rVV10": 0.19}}, {"quantity": "desorption energy of what leaves", "definition": "The energy of the products apart less that of the path's end. It includes the surface's relaxation afterwards, and no barrier to it was searched for.", "eV": {"r²SCAN+rVV10": 1.38, "HSE06-D3(BJ)": 1.3, "rev-vdW-DF2": 1.24, "RPBE": 0.66}, "agreement": "The slab's 3 methods with dispersion agree on the sign, and span 0.14 eV, or 10% of r²SCAN+rVV10's value. RPBE, without dispersion, has the same sign as r²SCAN+rVV10.", "zero_point_term_to_add_eV": {"r²SCAN+rVV10": -0.19}}], "notes": ["A separate search over sites and conformers found no product of this equation alone that lies more than 0.05 eV below this path's.", "No rate is given, since the barrier or the vibrations that were calculated don't support one."], "states": {"about": "All of these are r²SCAN+rVV10's, unless a key names another method. An atom's number is its place in the cell, and a bonded neighbour is any atom within about 1.3 times the sum of the covalent radii, which at a saddle can be a mere contact. Energies count from the surface before the step, with any arriving gas far away. An imaginary wavenumber is from DFT's curvature along a direction that the optimiser's model gave, so its size is roughly a lower limit. Stiff vibrations are the harmonic ones above 1300 cm⁻¹, of the atoms around the reacting bonds alone. A slab's gap and edges are those of the whole thin slab at its k-points, surface states and underside included, so they aren't the material's own. Where a molecule has no bound empty level, its LUMO is a state of its box. The dipole is the whole cell's, and is positive where its positive end is on top. Bader's charges are from VASP's smooth valence density, in basins that critic2 found, and in tests lay up to 0.23 e from those of our DFT code (about 6% of Si's, and 10% of H's). ", "in_order": [{"state": "the surface before the step", "is": "a minimum", "lengths_Å": {"O164–Zn149": 1.93}, "stiff_vibrations_per_cm": [3123, 3815], "bonded_neighbours_Å": {"Zn149": "O164 1.93, O129 1.97, O121 1.98, O138 2.01", "O164": "H173 0.96, Zn149 1.93"}, "bader_charges_e": {"Zn149": 1.29, "O164": -1.28}, "gap_eV": {"r²SCAN+rVV10": 1.77, "HSE06-D3(BJ)": 3.11}, "band_edges_from_the_vacuum_eV": {"r²SCAN+rVV10": {"highest_filled": -5.85, "lowest_empty": -4.07}, "HSE06-D3(BJ)": {"highest_filled": -6.8, "lowest_empty": -3.69}}, "dipole_e_Å": -0.04}, {"state": "the first arriving gas", "is": "a molecule of HF", "lengths_Å": {"F177–H178": 0.92}, "stiff_vibrations_per_cm": [4055], "bonded_neighbours_Å": {"F177": "H178 0.92", "H178": "F177 0.92"}, "bader_charges_e": {"F177": -0.77, "H178": 0.77}, "homo_lumo_gap_eV": {"r²SCAN+rVV10": 9.72, "HSE06-D3(BJ)": 10.73}}, {"state": "the second arriving gas", "is": "a molecule of HF", "lengths_Å": {"F179–H180": 0.92}, "stiff_vibrations_per_cm": [4055], "bonded_neighbours_Å": {"F179": "H180 0.92", "H180": "F179 0.92"}, "bader_charges_e": {"F179": -0.77, "H180": 0.77}, "homo_lumo_gap_eV": {"r²SCAN+rVV10": 9.72, "HSE06-D3(BJ)": 10.73}}, {"state": "the adsorbed complex", "is": "a minimum off the path, the lowest that was found with the gas whole, which may lie at another site", "energy_eV": -1.19, "lengths_Å": {"F179–H178": 3.5, "F177–H178": 0.96, "F179–H180": 0.97, "H180–O147": 1.55, "H178–O167": 1.58}, "stiff_vibrations_per_cm": [2945, 3056, 3223, 3708], "bonded_neighbours_Å": {"O147": "Zn140 1.97, Zn128 1.98, Zn134 1.98", "O167": "H160 0.99, H172 1.05, Zn144 2.07", "F177": "H178 0.96", "H178": "F177 0.96", "F179": "H180 0.97", "H180": "F179 0.97"}, "bader_charges_e": {"O147": -1.28, "O167": -1.34, "F177": -0.84, "H178": 0.8, "F179": -0.8, "H180": 0.73, "sum over the atoms from the gas": -0.11}, "gap_eV": {"r²SCAN+rVV10": 1.78, "HSE06-D3(BJ)": 3.11}, "dipole_e_Å": -0.46}, {"state": "the path's start", "is": "a minimum", "energy_eV": -1.71, "lengths_Å": {"Zn149–F177": 2.13, "F179–H178": 1.08, "O164–H180": 0.99, "F177–H178": 1.2, "F179–H180": 1.68, "O164–Zn149": 2.17}, "stiff_vibrations_per_cm": [1342, 1585, 1784, 3197, 3361, 3491], "bonded_neighbours_Å": {"Zn149": "O121 1.97, O129 2.00, O138 2.02, O164 2.17, F177 2.13", "O164": "H173 0.98, H180 0.99, Zn149 2.17", "F177": "H178 1.20, Zn149 2.13", "H178": "F179 1.08, F177 1.20", "F179": "H178 1.08", "H180": "O164 0.99"}, "bader_charges_e": {"Zn149": 1.35, "O164": -1.36, "F177": -0.79, "H178": 0.73, "F179": -0.79, "H180": 0.7, "sum over the atoms from the gas": -0.15}, "gap_eV": {"r²SCAN+rVV10": 1.78, "HSE06-D3(BJ)": 3.11}, "dipole_e_Å": -0.21}, {"state": "the saddle", "is": "a saddle", "energy_eV": -1.53, "lengths_Å": {"Zn149–F177": 1.99, "F179–H178": 1.0, "O164–H180": 0.97, "F177–H178": 1.36, "F179–H180": 2.69, "O164–Zn149": 2.54}, "angles_deg": {"H178–F177–Zn149": 149, "O164–Zn149–F177": 68, "F177–H178–F179": 170, "H180–F179–H178": 46, "F179–H180–O164": 146, "Zn149–O164–H180": 80}, "stiff_vibrations_per_cm": [1630, 2668, 3244, 3505, 3678], "bonded_neighbours_Å": {"Zn149": "O129 1.97, O121 1.97, O138 2.02, F177 1.99", "O164": "H180 0.97, H173 0.98", "F177": "Zn149 1.99", "H178": "F179 1.00", "F179": "H178 1.00", "H180": "O164 0.97"}, "bader_charges_e": {"Zn149": 1.34, "O164": -1.34, "F177": -0.79, "H178": 0.76, "F179": -0.8, "H180": 0.67}, "gap_eV": {"r²SCAN+rVV10": 1.78, "HSE06-D3(BJ)": 3.11}, "dipole_e_Å": -0.32}, {"state": "the path's end", "is": "a minimum", "energy_eV": -1.71, "lengths_Å": {"Zn149–F177": 1.93, "F179–H178": 0.98, "O164–H180": 0.98, "F177–H178": 1.41, "F179–H180": 3.0, "O164–Zn149": 3.7}, "stiff_vibrations_per_cm": [1652, 2870, 3122, 3454, 3776], "bonded_neighbours_Å": {"Zn149": "F177 1.93, O121 1.94, O129 1.95, O138 1.99", "O164": "H173 0.97, H180 0.98", "F177": "Zn149 1.93", "H178": "F179 0.98", "F179": "H178 0.98", "H180": "O164 0.98"}, "bader_charges_e": {"Zn149": 1.32, "O164": -1.34, "F177": -0.78, "H178": 0.78, "F179": -0.81, "H180": 0.69}, "gap_eV": {"r²SCAN+rVV10": 1.78, "HSE06-D3(BJ)": 3.11}, "dipole_e_Å": -0.45}, {"state": "the surface after the step", "is": "a minimum", "lengths_Å": {"Zn149–F177": 1.92}, "stiff_vibrations_per_cm": [3116], "bonded_neighbours_Å": {"Zn149": "F177 1.92, O129 1.96, O121 1.97, O138 2.00", "F177": "Zn149 1.92"}, "bader_charges_e": {"Zn149": 1.32, "F177": -0.78}, "gap_eV": {"r²SCAN+rVV10": 1.77, "HSE06-D3(BJ)": 3.11}, "band_edges_from_the_vacuum_eV": {"r²SCAN+rVV10": {"highest_filled": -6.14, "lowest_empty": -4.36}, "HSE06-D3(BJ)": {"highest_filled": -7.08, "lowest_empty": -3.97}}, "dipole_e_Å": -0.26}, {"state": "the first leaving gas", "is": "a molecule of HF", "lengths_Å": {"F179–H178": 0.92}, "stiff_vibrations_per_cm": [4054], "bonded_neighbours_Å": {"H178": "F179 0.92", "F179": "H178 0.92"}, "bader_charges_e": {"H178": 0.76, "F179": -0.76}, "homo_lumo_gap_eV": {"r²SCAN+rVV10": 9.72, "HSE06-D3(BJ)": 10.73}}, {"state": "the second leaving gas", "is": "a molecule of H₂O", "lengths_Å": {"O164–H180": 0.96}, "stiff_vibrations_per_cm": [1636, 3788, 3891], "bonded_neighbours_Å": {"O164": "H180 0.96, H173 0.96", "H180": "O164 0.96"}, "bader_charges_e": {"O164": -1.25, "H180": 0.62}, "homo_lumo_gap_eV": {"r²SCAN+rVV10": 7.19, "HSE06-D3(BJ)": 7.96}}]}, "structures": {"about": "Positions in Å of the reacting groups and the atoms that hold them, with the vacuum along +z. The minima and saddles are r²SCAN+rVV10's. The slab is periodic in its plane, so two bonded atoms may be printed a cell apart.", "the path's start": "O121 3.22 7.12 16.84; O129 0.05 7.17 16.82; O138 1.58 9.77 17.64; Zn149 1.66 7.77 17.86; O164 0.97 6.49 19.48; H173 0.03 6.57 19.73; F177 3.01 8.37 19.38; H178 3.03 7.64 20.33; F179 3.01 6.84 21.06; H180 1.55 6.56 20.28", "the saddle": "O121 3.23 7.12 16.84; O129 0.05 7.16 16.84; O138 1.59 9.78 17.62; Zn149 1.65 7.77 17.82; O164 0.82 6.16 19.61; H173 -0.12 6.32 19.82; F177 2.49 8.14 19.58; H178 3.20 7.68 20.65; F179 3.73 7.21 21.34; H180 1.35 6.76 20.16", "the path's end": "O121 3.23 7.14 16.82; O129 0.02 7.14 16.83; O138 1.64 9.79 17.64; Zn149 1.63 7.80 17.69; O164 0.78 5.12 20.11; H173 -0.18 5.15 20.15; F177 1.64 7.54 19.61; H178 2.69 7.57 20.55; F179 3.47 7.48 21.14; H180 1.04 6.07 20.11"}, "notes_on_the_results": {"doubts": ["At the path's start F177–H178 and F179–H180 parted already. No saddle was located for that, and one may lie higher.", "One of the potential's lowest adsorbed complexes reacted as DFT relaxed it, by this step or another, so there may be a way with no barrier."]}, "run_times": ["search for the step's paths with the learned potential PET-MAD and D3(BJ) (180 atoms): 4,106 s on 16 vCPUs (AMD EPYC).", "starts for a second search with the learned potential PET-MAD and D3(BJ) (180 atoms): 379 s on 8 vCPUs (Intel Xeon).", "searches for saddles and their ends with a learned potential, and not DFT (180 atoms): 217 s on one shared H100.", "single points on a second search's paths with the learned potential PET-MAD and D3(BJ) (180 atoms): 248 s on 4 vCPUs (AMD EPYC).", "r²SCAN+rVV10 relaxation in VASP, with the learned potential PET-MAD choosing the steps, 9 runs (175 to 180 atoms): 1,213 to 5,851 s each on 32 vCPUs (AMD EPYC, Intel Xeon).", "r²SCAN+rVV10 single point in VASP, after a rough start in RPBE, 12 runs (175 to 180 atoms): 800 to 1,820 s each on 32 vCPUs (AMD EPYC, Intel Xeon).", "r²SCAN+rVV10 relaxation of a molecule in VASP, with the learned potential PET-MAD choosing the steps, 3 runs (2 to 3 atoms): 73 to 112 s each on 8 vCPUs (AMD EPYC).", "r²SCAN+rVV10 single point of a molecule in VASP, after a rough start in RPBE, 3 runs (2 to 3 atoms): 90 to 94 s each on 8 vCPUs (AMD EPYC).", "r²SCAN+rVV10 search for saddles and their ends in VASP, with the learned potential PET-MAD choosing the steps (180 atoms): 11,963 s on 32 vCPUs (AMD EPYC).", "search for the lowest product with the learned potential PET-MAD and D3(BJ), 2 runs (178 to 180 atoms): 267 to 783 s each on 16 vCPUs (AMD EPYC, Intel Xeon).", "first guesses at the step's saddles with the learned potential PET-MAD and D3(BJ) (178 atoms): 281 s on 16 vCPUs (Intel Xeon).", "relaxations with a learned potential, and not DFT (175 atoms): 22 s on one shared H100.", "checks of the proposed structures with the learned potential PET-MAD and D3(BJ) (178 atoms): 32 s on 8 vCPUs (Intel Xeon).", "relaxations with the learned potential PET-MAD and D3(BJ) (175 atoms): 41 s on 8 vCPUs (Intel Xeon).", "rev-vdW-DF2 single point of a molecule in VASP, after a rough start in RPBE, 3 runs (2 to 3 atoms): 29 to 45 s each on 8 vCPUs (AMD EPYC, Intel Xeon).", "RPBE single point of a molecule in VASP, after a rough start in RPBE, 3 runs (2 to 3 atoms): 14 to 23 s each on 8 vCPUs (AMD EPYC, Intel Xeon).", "HSE06-D3(BJ) single point of a molecule in VASP, after a rough start in RPBE, 3 runs (2 to 3 atoms): 20 to 30 s each on 8 vCPUs (AMD EPYC).", "rev-vdW-DF2 single point in VASP, after a rough start in RPBE, 6 runs (175 to 180 atoms): 744 to 1,694 s each on 16 vCPUs (AMD EPYC, Intel Xeon).", "RPBE single point in VASP, after a rough start in RPBE, 6 runs (175 to 180 atoms): 758 to 5,575 s each on 16 vCPUs (AMD EPYC, Intel Xeon).", "HSE06-D3(BJ) single point in VASP, after a rough start in RPBE, 6 runs (175 to 180 atoms): 2,045 to 4,090 s each on 32 vCPUs (AMD EPYC).", "r²SCAN+rVV10 force constants by finite differences in VASP, 6 runs (175 to 180 atoms): 15,304 to 23,762 s each on 32 vCPUs (AMD EPYC, Intel Xeon).", "r²SCAN+rVV10 force constants by finite differences in VASP, 3 runs (2 to 3 atoms): 223 to 504 s each on 8 vCPUs (AMD EPYC, Intel Xeon)."]}